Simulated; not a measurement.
{"formula": "Ca2MnHfO6", "space_group": "P2_1/c", "property": "electronic permittivity and Born charges", "method": {"name": "HSE06 perturbation theory, with the ions held, on the structure from r²SCAN+U (U = 1.7 eV on Mn), in its magnetic order", "program": "dft", "known_error": "In our tests of HSE06 on 15 magnetic insulators, beside four in which it gave no value or didn't finish, the electronic permittivity was typically 6% from the measured one, and no crystal's mean error was much over 10%, except in two compounds of Eu, whose values were 20 and 51% too high."}, "notes": ["The indices and the reflectance, at normal incidence, hold well below the gap and above the vibrations, and the polarisability is by Clausius and Mossotti's relation. A single permittivity is a mean over directions, and the single index and the reflectance follow from the mean electronic permittivity. The principal indices are listed lowest first, and the birefringence is their spread.", "Tensors have x along a and y in the plane of a and b, and a Born tensor is that of the atom at its site's listed position, with a row for each direction of the field. An element's sites are numbered in the structure's order.", "The structure's stability wasn't tested in HSE06.", "The values leave out spin–orbit coupling.", "The remaining notes are on the crystal's structure and ground state.", "In our tests on oxides, the gap in r²SCAN with a U missed measured ones by 0.5 eV on average, and was about as often too wide as too narrow.", "r²SCAN+U can choose the wrong magnetic order, or give one to a crystal that really has none."], "caution": "The crystal's structure or ground state is in some doubt; see the notes after the results.", "structure": {"cell": {"a": 5.414, "b": 5.51, "c": 9.392, "beta": 124.86}, "sites": [["Ca", "4e", 0.2388, 0.0438, 0.7489], ["Mn", "2a", 0, 0, 0], ["Hf", "2d", 0.5, 0, 0.5], ["O", "4e", 0.1525, 0.2178, 0.4564], ["O", "4e", 0.2385, 0.6993, 0.4566], ["O", "4e", 0.3222, 0.0228, 0.2394]], "relaxed_in": "r²SCAN+U (U = 1.7 eV on Mn)", "starting_structure": "a calculated one from the Alexandria database"}, "values": {"electronic_permittivity": 4.88, "refractive_index": 2.21, "principal_refractive_indices": [2.203, 2.205, 2.219], "birefringence": 0.016, "reflectance_below_the_gap": 0.142, "electronic_polarisability_Å3_per_formula_unit": 15.5, "electronic_permittivity_tensor": [[4.85, 0, 0], [0, 4.92, 0], [0, 0, 4.86]], "born_charges_e": [{"site": "Ca", "mean": 2.43, "tensor": [[2.46, 0.13, -0.06], [0.19, 2.42, -0.04], [0.03, -0.07, 2.4]]}, {"site": "Mn", "mean": 4.83, "tensor": [[4.78, 0.3, -0.43], [-0.24, 4.89, 0.08], [0.37, 0.13, 4.83]]}, {"site": "Hf", "mean": 6.32, "tensor": [[6.28, 0.61, 0.89], [-0.54, 6.36, -0.04], [-0.71, -0.25, 6.31]]}, {"site": "O1", "mean": -2.66, "tensor": [[-3.03, 1.41, 0.01], [1.54, -3.29, -0.11], [0.09, -0.14, -1.66]]}, {"site": "O2", "mean": -2.68, "tensor": [[-3.18, -1.51, -0.01], [-1.45, -3.18, -0.06], [0.11, -0.01, -1.67]]}, {"site": "O3", "mean": -2.67, "tensor": [[-1.78, -0.01, -0.17], [0.12, -1.58, -0.06], [-0.05, 0.02, -4.64]]}]}, "ground_state": {"method": "r²SCAN+U", "program": "dft", "energy_above_hull_meV_per_atom": 5, "magnetic_order": "antiferromagnetic"}, "notes_on_the_results": {"notes": ["The remaining notes are on the crystal's structure and ground state.", "In rougher runs, whose k-points may differ, another magnetic order lies only 0.9 meV per Mn above the one that is given, and has a gap in r²SCAN+U that is about 0.3 eV wider."]}, "run_times": {"this_property": ["HSE06 single point (20 atoms, 24 k-points, spin-polarised): 36 s on 16 vCPUs (AMD EPYC).", "HSE06 DFPT permittivity and Born charges with their ground state (20 atoms, 24 k-points, further k-points of its own for the field's response, spin-polarised): 19 min on 32 vCPUs (AMD EPYC).", "Together these used 10 vCPU-hours."]}}